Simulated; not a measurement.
{"formula": "Ba(ClO4)2", "space_group": "Fddd", "property": "electric field gradients and quadrupole couplings", "method": {"name": "r²SCAN", "program": "dft", "known_error": "In our tests on 74 crystals, 83 quadrupole couplings of various elements lay typically 10% from the measured ones, and within 25% four times in five, though small ones can be far off."}, "notes": ["The gradients are for atoms at rest. Vzz is the tensor's principal value of largest size. A coupling is the size of eQVzz/h, for the isotope's tabulated quadrupole moment Q (Stone, IAEA, INDC(NDS)-0833, 2021). A site's number counts its element's sites in the structure's order.", "The remaining notes are on the crystal's structure and ground state.", "The gap in r²SCAN is typically 20 to 30% too narrow, by our tests."], "structure": {"origin_choice": 2, "cell": {"a": 7.28, "b": 11.703, "c": 14.398}, "sites": [["Ba", "8a", 0.125, 0.125, 0.125], ["Cl", "16f", 0.125, 0.4283, 0.125], ["O", "32h", 0.0318, 0.2478, 0.8557], ["O", "32h", 0.0877, 0.3534, 0.2042]], "relaxed_in": "r²SCAN", "starting_structure": "a measured one from the Crystallography Open Database"}, "values": {"sites": {"Ba": {"Vzz_1e21_V_per_m2": -1.73, "asymmetry": 0.07, "isotope": "137Ba", "quadrupole_coupling_size_MHz": 9.89, "highest_NQR_line_MHz": 4.95}, "Cl": {"Vzz_1e21_V_per_m2": -1.15, "asymmetry": 0.35, "Vzz_axis": "at 36° to its shortest bond (to O)", "isotope": "35Cl", "quadrupole_coupling_size_MHz": 2.28, "highest_NQR_line_MHz": 1.16}, "O1": {"Vzz_1e21_V_per_m2": 19.3, "asymmetry": 0.05, "isotope": "17O", "quadrupole_coupling_size_MHz": 11.9, "highest_NQR_line_MHz": 3.58}, "O2": {"Vzz_1e21_V_per_m2": 20.1, "asymmetry": 0.1, "isotope": "17O", "quadrupole_coupling_size_MHz": 12.4, "highest_NQR_line_MHz": 3.73}}}, "ground_state": {"method": "r²SCAN", "program": "dft", "energy_above_hull_meV_per_atom": 81, "magnetic_order": "none"}, "notes_on_the_results": {"notes": ["By Löwdin's projections, Cl's p orbital along the axis of Vzz holds 0.99 electrons, and the two across it 1.00 each on average. These counts move charge from anions to cations, so they compare only between sites with like neighbours, and to about 0.03 electron. In our tests an imbalance of under 0.2 electron followed the gradient poorly."]}, "run_times": {"this_property": ["r²SCAN single point with electric field gradients (22 atoms, 135 k-points): 13 s on 4 vCPUs (AMD EPYC).", "r²SCAN single point (22 atoms, 135 k-points): 22 s on 4 vCPUs (AMD EPYC).", "Together these used 2.3 vCPU-minutes."]}}